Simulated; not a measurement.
{"formula": "MgTi2NiIr2Al2", "space_group": "P-4m2", "property": "band gap and magnetic moments under pressure", "method": {"name": "r²SCAN, from cells of slightly less and more volume with the shape and atoms relaxed, at 0 K", "program": "dft", "known_error": "In our tests of r²SCAN on nine mostly stiff crystals without moments, the gap's dE/d ln V was on average 1.0 eV from the measured one and its dE/dP 7 meV per GPa, though a soft crystal's error per GPa can be many times that, and those tests say nothing of a magnet's slopes."}, "notes": ["The slopes leave out spin–orbit coupling, which can change them.", "The remaining notes are on the crystal's structure and ground state.", "r²SCAN can choose the wrong magnetic order, or give one to a crystal that really has none."], "caution": "The crystal's structure or ground state is in some doubt; see the notes after the results.", "structure": {"cell": {"a": 4.312, "c": 6.152}, "sites": [["Mg", "1a", 0, 0, 0], ["Ti", "2g", 0, 0.5, 0.2584], ["Ni", "1c", 0.5, 0.5, 0.5], ["Ir", "1b", 0.5, 0.5, 0], ["Ir", "1d", 0, 0, 0.5], ["Al", "2g", 0, 0.5, 0.7393]], "relaxed_in": "r²SCAN", "starting_structure": "a calculated one from the Open Quantum Materials Database"}, "values": {"gap_slope_with_pressure_meV_per_GPa": 5.6, "gap_slope_with_log_volume_eV": -1.01, "least_direct_gap_slope_with_log_volume_eV": -1.01, "log_moment_slope_with_log_volume": 0.41, "hydrostatic_bulk_modulus_GPa": 181}, "ground_state": {"method": "r²SCAN", "program": "dft", "energy_above_hull_meV_per_atom": 24, "band_gap_eV": 0.24, "band_gap_with_spin_orbit_eV": 0.25, "magnetic_order": "antiferromagnetic"}, "notes_on_the_results": {"notes": ["With 1% less and more volume (steps of 0.01 in ln V), and the shape and atoms relaxed, in the same magnetic order, the pressure changes by +1.85 and −1.77 GPa, which is a bulk modulus of 181 GPa. Each 1% of volume changes a by 0.32% and c by 0.37%.", "The r²SCAN gap changes by +10 meV when squeezed and by −10 meV when stretched, so dE/d ln V is −1.01 eV and dE/dP is 5.6 meV per GPa.", "The gap stays direct, so the least direct gap has nearly the same slope.", "The integral of the spin density's size, which is 0.18 μB per atom, changes by −0.42% when squeezed and by +0.41% when stretched, so d ln m/d ln V is 0.41.", "The remaining notes are on the crystal's structure and ground state.", "Calculated moments can open a gap as narrow as this crystal's in one that is really a metal, as r²SCAN's do in TaSe₂, though a real gap may also be wider."]}, "run_times": {"this_property": ["r²SCAN relaxation in a fixed cell, 6 runs (16 atoms, 180 k-points, spin-polarised): from 23 s (1 step) to 2.2 min (4 steps) on 16 vCPUs, summing to 5.1 min.", "r²SCAN single point with band energies, 3 runs (16 atoms, 180 k-points, bands at 118 k-points, spin-polarised): 44 to 49 s each on 16 vCPUs (AMD EPYC), summing to 2.3 min.", "Together these used 2.0 vCPU-hours."]}}